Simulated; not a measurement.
{"formula": "NaRuP2O7", "space_group": "C2", "property": "relaxed structure and formation energy", "method": {"name": "r²SCAN", "program": "dft", "known_error": "On oxides and halides in our tests, it missed measured formation enthalpies by 0.07 eV per atom and volumes by 1% on average. Its competing phases and elements may have used any of our builds. Put on one zero, their energies agreed within 0.13 meV per atom in nine of ten, but about one magnetic run in fifty ended in another state."}, "notes": ["A learned potential took the relaxation's first steps, and DFT finished it. No distortion of lower symmetry was looked for, except any that an order of spins or orbitals brings, so the crystal may be unstable against one.", "The hull is built from a list of measured and predicted phases of these elements, in the same method. Most of those were relaxed by a learned potential and then loosely by DFT, which in a few left the potential's cell as it was.", "In our tests the cohesive energies of 22 transition metals missed by 0.4 eV per atom on average, and a compound carries its elements' errors in proportion.", "A label such as O1 counts that element's sites, in the structure's order.", "The formation energy is relative to bcc Na, hcp Ru, black P (measured enthalpies usually start from red P or else from white P, which lies higher) and O₂ molecules.", "Our list of phases has no other structure of this formula, so none was compared.", "The calculation leaves out spin–orbit coupling, which is strong on Ru, and can change or remove the moments, and with them the order and any gap.", "r²SCAN can choose the wrong magnetic order, or give one to a crystal that really has none."], "caution": "Some of these results are doubtful; see the notes after them.", "values": {"formation_energy_eV_per_atom": -2.031, "energy_above_hull_meV_per_atom": 35, "cohesive_energy_eV_per_atom": 5.12, "band_gap_eV": 0.38, "gap_is_direct": false, "least_direct_gap_eV": 0.66, "density_g_per_cm3": 4.02, "volume_Å3_per_atom": 11.18, "magnetic_order": "ferromagnetic", "kind_of_order_is_decided_in_this_method": false, "net_moment_μB_per_formula_unit": 1.0, "dimensions_of_bonding": 3, "is_polar": true, "nearest_neighbours_Å": {"P–O": 1.51, "Ru–O": 2.03, "Na–O": 2.21}, "neighbours": {"Na": "8 O (4 at 2.21, 2 at 2.72 and 2 at 2.88 Å)", "Ru": "6 O (2 at 2.03, 2 at 2.05 and 2 at 2.09 Å) [RuO₆ octahedron, angles 84 to 103°]", "P": "4 O (1 at 1.51, 2 at 1.53 and 1 at 1.61 Å)", "O1": "2 P at 1.61 Å (138° apart) and 2 Na at 2.88 Å", "O2 and O4": "1 P at 1.53 Å, 1 Ru at 2.03 to 2.05 Å and 1 Na at 2.21 Å", "O3": "1 P at 1.51 Å, 1 Ru at 2.09 Å (P–O–Ru 155°) and 1 Na at 2.72 Å"}, "shortest_distances_of_other_pairs_Å": {"Na–P": 3.18, "Na–Ru": 3.19}, "lowest_mixture_of_other_formulas": [{"formula": "NaRu2(P2O7)2", "space_group": "P1", "share_of_atoms": 0.636, "formation_energy_eV_per_atom": -2.015, "structure_is_from": "the Materials Project"}, {"formula": "NaPO3", "space_group": "P-1", "share_of_atoms": 0.303, "formation_energy_eV_per_atom": -2.407, "structure_is_from": "the Materials Project"}, {"formula": "RuO2", "space_group": "P4_2/mnm", "share_of_atoms": 0.045, "formation_energy_eV_per_atom": -1.193, "structure_is_from": "the Materials Project"}, {"formula": "Ru", "share_of_atoms": 0.015}], "energy_above_that_mixture_meV_per_atom": 35}, "structure": {"cell": {"a": 6.667, "b": 8.383, "c": 4.488, "beta": 101.25}, "sites": [["Na", "2a", 0, 0, 0], ["Ru", "2a", 0, 0.6191, 0], ["P", "4c", 0.2084, 0.2835, 0.4182], ["O", "2b", 0, 0.215, 0.5], ["O", "4c", 0.1388, 0.7966, 0.2816], ["O", "4c", 0.174, 0.4441, 0.2665], ["O", "4c", 0.2402, 0.6509, 0.7878]], "relaxed_in": "r²SCAN", "before_relaxation": {"source": "a calculated one from the Open Quantum Materials Database", "space_group": "C2", "cell": {"a": 6.654, "b": 8.348, "c": 4.496, "beta": 101.28}, "sites": [["Na", "2a", 0, 0, 0], ["Ru", "2a", 0, 0.6211, 0], ["P", "4c", 0.2082, 0.284, 0.4168], ["O", "2b", 0, 0.2128, 0.5], ["O", "4c", 0.1365, 0.7988, 0.2833], ["O", "4c", 0.174, 0.4466, 0.2674], ["O", "4c", 0.2412, 0.6485, 0.7878]]}}, "notes_on_the_results": {"notes": ["The lowest orders that were compared lie within 1 meV per magnetic atom of each other, so in this method the crystal would order only below about 10 K, if at all, unless other pairs of spins couple more strongly.", "Through its 8 O, Na shares edges with 3 Ru and 2 P, and corners with 2 Na and 6 P. Through its 6 O, Ru shares edges with 3 Na, and corners with 6 P. Through its 4 O, P shares an edge with 1 Na, and corners with 3 Na, 3 Ru and 1 P (P–O–P 138°).", "The magnetic order is undecided, since the lowest states are too close to rank with confidence.", "The gap depends on the order: in r²SCAN and on the same k-points, another state, with opposed spins and no net moment, has a gap that is 0.14 eV wider.", "The band gap is indirect, from the zone-boundary point k = (0, 1, 0.5) to the zone-boundary point k = (0, 0, 0.5). Both edges of the gap belong to the minority spin. The least direct gap within one spin lies at the zone-boundary point k = (0, 1, 0.5). Here k is in the reciprocal axes of the conventional cell.", "Without a U, the gap in r²SCAN of a compound with moments on an open d shell can be several times too narrow."]}, "run_times": {"relaxation_and_ground_state": ["The learned potential PET-MAD, first guess at the structure, which DFT may not use (11 atoms): 15 s on 4 vCPUs (AMD EPYC).", "r²SCAN single point, 6 runs (11 atoms): from 14 s (160 k-points, light settings) to 27 s (192 k-points, spin-polarised, light settings) on 4 vCPUs (Intel Xeon), summing to 2.4 min.", "r²SCAN single point, 8 runs (spin-polarised): from 9 s (22 atoms, 80 k-points, light settings) to 57 s (22 atoms, 162 k-points) on 16 vCPUs (Intel Xeon), summing to 2.8 min.", "r²SCAN relaxation (11 atoms, 196 k-points, spin-polarised, 6 steps): 27 s on 16 vCPUs (Intel Xeon).", "r²SCAN single point with band energies, 3 runs (11 atoms, 324 k-points, spin-polarised): from 17 s (bands at 20 k-points) to 36 s (bands at 306 k-points) on 16 vCPUs (Intel Xeon), summing to 72 s.", "Together these used 81 vCPU-minutes."]}}